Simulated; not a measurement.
{"formula": "BaPt4Au8", "space_group": "I4/mmm", "property": "plasma frequency and Fermi velocity", "method": {"name": "r²SCAN", "program": "The DFT code and BoltzTraP2 26.3.1", "known_error": "In our tests on 28 metals, its plasma frequencies missed the measured ones by 13% in the median and were mostly too high, most of all in the magnets Fe and FeSn, at 1.7 and 2.6 times the measured."}, "notes": ["BoltzTraP2 interpolated the bands from 236 irreducible k-points. The sums over the Fermi surface are at 300 K, without spin–orbit coupling. The plasma frequency is Drude's, unscreened. All electrons are taken to have one mean free path λ, which isn't calculated. Correlations that make electrons heavier are left out."], "structure": {"cell": {"a": 9.381, "c": 5.565}, "sites": [["Ba", "2a", 0, 0, 0], ["Pt", "8f", 0.25, 0.25, 0.25], ["Au", "8i", 0.3435, 0, 0], ["Au", "8j", 0.2735, 0.5, 0]], "relaxed_in": "r²SCAN", "starting_structure": "a calculated one from the Alexandria database"}, "values": {"plasma_frequency_eV": 4.32, "rms_fermi_velocity_1e5_m_per_s": 5.36, "resistivity_times_mean_free_path_1e-16_ohm_m2": 15.5, "lowest_plasma_frequency_eV": 4.21, "highest_plasma_frequency_eV": 4.37, "resistivity_times_mean_free_path_along_best_axis_1e-16_ohm_m2": 14.9, "resistivity_times_mean_free_path_along_worst_axis_1e-16_ohm_m2": 15.8}, "ground_state": {"method": "r²SCAN", "program": "dft", "energy_above_hull_meV_per_atom": 21, "magnetic_order": "none"}, "notes_on_the_results": {"notes": ["The plasma frequency is 4.37 eV in the ab plane and 4.21 along c, with a root mean square of 4.32. On their own k-mesh, these sums have 0.47 states per eV and atom at the Fermi level.", "The resistivity times λ is 15.8 × 10⁻¹⁶ Ω m² in the ab plane and 14.9 along c, with a harmonic mean of 15.5."]}, "run_times": {"this_property": ["r²SCAN single point with band energies (13 atoms, 180 k-points, bands at 42 k-points): 47 s on 4 vCPUs (Intel Xeon).", "r²SCAN single point with band energies, 4 runs (13 atoms, 180 k-points): from 13 s (bands at 94 k-points) to 36 s (bands at 320 k-points) on 16 vCPUs (AMD EPYC), summing to 93 s.", "BoltzTraP2, band interpolation and Boltzmann transport, 3 runs (13 atoms, 8 bands): from 10 s (42 irreducible k-points) to 11 s (236 irreducible k-points) on 4 vCPUs (Intel Xeon), summing to 31 s.", "Together these used 30 vCPU-minutes."]}}